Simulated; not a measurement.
{"formula": "Sc2S3", "space_group": "Pnma", "property": "relaxed structure and formation energy", "method": {"name": "r²SCAN", "program": "dft", "known_error": "On compounds other than oxides and halides in our tests, it missed measured formation enthalpies by 0.06 eV per atom and volumes by 1.6% on average. Its competing phases and elements may have used any of our builds. Put on one zero, their energies agreed within 0.13 meV per atom in nine of ten, but about one magnetic run in fifty ended in another state."}, "notes": ["A learned potential took the relaxation's first steps, and DFT finished it. No distortion of lower symmetry was looked for, except any that an order of spins or orbitals brings, so the crystal may be unstable against one.", "The hull is built from a list of measured and predicted phases of these elements, in the same method. Most of those were relaxed by a learned potential and then loosely by DFT, which in a few left the potential's cell as it was.", "In our tests the cohesive energies of 22 transition metals missed by 0.4 eV per atom on average, and a compound carries its elements' errors in proportion.", "A label such as Sc1 counts that element's sites, in the structure's order.", "The formation energy is relative to hcp Sc (ferromagnetic in r²SCAN, unlike the real metal; the moments lower that metal by about 40 meV per Sc atom) and orthorhombic S₈.", "The gap in r²SCAN is typically 20 to 30% too narrow, by our tests."], "structure": {"cell": {"a": 6.731, "b": 9.556, "c": 6.188}, "sites": [["Sc", "4a", 0, 0, 0], ["Sc", "4c", 0.102, 0.25, 0.4535], ["S", "4c", 0.4383, 0.25, 0.6613], ["S", "8d", 0.182, 0.5839, 0.6751]], "relaxed_in": "r²SCAN", "before_relaxation": {"source": "a calculated one from the Materials Project", "space_group": "Pnma", "cell": {"a": 6.749, "b": 9.559, "c": 6.196}, "sites": [["Sc", "4a", 0, 0, 0], ["Sc", "4c", 0.1033, 0.25, 0.455], ["S", "4c", 0.439, 0.25, 0.6608], ["S", "8d", 0.1808, 0.5839, 0.6731]]}}, "values": {"formation_energy_eV_per_atom": -2.105, "energy_above_hull_meV_per_atom": 93, "cohesive_energy_eV_per_atom": 5.49, "band_gap_eV": 1.73, "gap_is_direct": false, "least_direct_gap_eV": 1.93, "density_g_per_cm3": 3.11, "volume_Å3_per_atom": 19.9, "magnetic_order": "none", "dimensions_of_bonding": 3, "is_polar": false, "nearest_neighbours_Å": {"Sc–S": 2.49}, "neighbours": {"Sc1": "6 S (2 at 2.49, 2 at 2.53 and 2 at 2.62 Å) [ScS₆ octahedron, angles 86 to 94°]", "Sc2": "8 S (6 at 2.60 to 2.76 and 2 at 3.51 Å) [1 more S at 3.96 Å]", "S1": "4 Sc (1 at 2.60, 2 at 2.62 and 1 at 2.63 Å)", "S2": "5 Sc (4 at 2.49 to 2.76 and 1 at 3.51 Å)"}, "shortest_distances_of_other_pairs_Å": {"Sc–Sc": 3.6}, "lowest_mixture_of_other_formulas": [{"formula": "Sc5S7", "space_group": "C2/m", "share_of_atoms": 0.96, "formation_energy_eV_per_atom": -2.158, "structure_is_by_analogy": true}, {"formula": "S", "share_of_atoms": 0.04}], "energy_above_that_mixture_meV_per_atom": -33}, "measured": ["Measured on Sc2S3 (Fddd): band gap 2.8 eV.", "Measured on Sc2S3 (Fddd): band gap 2.53 eV (powder, diffuse reflection spectroscopy).", "Measured on Sc2S3 (Fddd): cohesive energy 5.71 eV per atom (heats of formation).", "Measured on Sc2S3 (Fddd): density 2.917 g/cm³ (x-ray).", "Measured on Sc2S3 (orthorhombic, Fddd): density 2.91 g/cm³ (298 K).", "Measured on Sc2S3 (Fddd): formation enthalpy -1171.5 kJ/mol (298 K).", "Measured on Sc2S3 (Fddd): formation enthalpy -1171.5 kJ/mol, or -2.4284 eV/atom (298 K)."], "notes_on_the_results": {"notes": ["Through its 6 S, Sc1 shares faces with 2 Sc, edges with 4 Sc, and corners with 8 Sc (Sc–S–Sc 131 to 133°). Through its 8 S, Sc2 shares faces with 2 Sc, edges with 8 Sc, and corners with 8 Sc.", "The crystal lies 93 meV per atom above another structure of this formula, one from the Materials Project in space group Fddd. That structure has a formation energy of −2.197 eV per atom and 21.4 Å³ per atom, and is listed with 20 atoms in its primitive cell. On its own mesh of k-points, that structure's gap is 1.4 eV in r²SCAN. The Materials Project or the COD lists a sample in that space group.", "No moments survive from a start with parallel spins.", "The band gap is indirect, from Γ to the zone-boundary point k = (0.5, 0, 0.5). The least direct gap lies at a point near k = (0.17, 0, 0). Here k is in the reciprocal axes of the conventional cell."]}, "run_times": {"relaxation_and_ground_state": ["The learned potential PET-MAD, first guess at the structure, which DFT may not use (20 atoms): 15 s on 4 vCPUs (AMD EPYC).", "r²SCAN single point, 2 runs (20 atoms): 17 s (96 k-points) and 19 s (24 k-points, spin-polarised) on 4 vCPUs (Intel Xeon).", "r²SCAN relaxation (20 atoms, 24 k-points, 4 steps): 15 s on 4 vCPUs (Intel Xeon).", "r²SCAN single point with band energies (20 atoms, 24 k-points, bands at 52 k-points): 7 s on 16 vCPUs (AMD EPYC).", "r²SCAN single point with band energies, 3 runs (20 atoms, 24 k-points): from 13 s (bands at 9 k-points) to 14 s (bands at 6 k-points) on 4 vCPUs (Intel Xeon), summing to 41 s.", "Together these used 9.0 vCPU-minutes."]}}